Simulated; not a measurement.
{"formula": "CoPdTeO6", "space_group": "P-31c", "property": "band gap and magnetic moments under pressure", "method": {"name": "r²SCAN+U (U = 2.3 eV on Co), from cells of slightly less and more volume with the shape and atoms relaxed, at 0 K", "program": "dft", "known_error": "In our tests of r²SCAN on nine mostly stiff crystals without moments, the gap's dE/d ln V was on average 1.0 eV from the measured one and its dE/dP 7 meV per GPa, though a soft crystal's error per GPa can be many times that, and those tests say nothing of a magnet's slopes."}, "notes": ["The slopes leave out spin–orbit coupling, which can change them.", "The remaining notes are on the crystal's structure and ground state.", "In our tests on oxides, the gap in r²SCAN with a U missed measured ones by 0.5 eV on average, and was about as often too wide as too narrow.", "r²SCAN+U can choose the wrong magnetic order, or give one to a crystal that really has none."], "caution": "Some of these results are doubtful; see the notes after them.", "values": {"gap_slope_with_pressure_meV_per_GPa": -4.5, "gap_slope_with_log_volume_eV": 0.62, "least_direct_gap_slope_with_log_volume_eV": 0.34, "log_moment_slope_with_log_volume": 0.02, "hydrostatic_bulk_modulus_GPa": 137}, "structure": {"cell": {"a": 5.092, "c": 8.917}, "sites": [["Co", "2b", 0, 0, 0], ["Pd", "2c", "1/3", "2/3", 0.25], ["Te", "2d", "2/3", "1/3", 0.25], ["O", "12i", 0.0085, 0.3541, 0.6314]], "relaxed_in": "r²SCAN+U (U = 2.3 eV on Co)", "starting_structure": "a calculated one from the Alexandria database"}, "ground_state": {"method": "r²SCAN+U", "program": "dft", "energy_above_hull_meV_per_atom": 0, "band_gap_eV": 1.83, "band_gap_with_spin_orbit_eV": 1.83, "magnetic_order": "antiferromagnetic"}, "notes_on_the_results": {"notes": ["With 2% less and more volume (steps of 0.02 in ln V), and the shape and atoms relaxed, in the same magnetic order, the pressure changes by +2.89 and −2.61 GPa, which is a bulk modulus of 137 GPa. Each 1% of volume changes a by 0.19% and c by 0.63%.", "The r²SCAN+U gap changes by −14 meV when squeezed and by +11 meV when stretched, so dE/d ln V is 0.62 eV and dE/dP is −4.5 meV per GPa.", "The least direct gap changes by −9 meV when squeezed and by +5 meV when stretched, so its dE/d ln V is 0.34 eV and its dE/dP is −2.4 meV per GPa. The two sides differ, so that slope is rough.", "The integral of the spin density's size, which is 0.33 μB per atom, changes by −0.03% when squeezed and by +0.03% when stretched, so d ln m/d ln V is 0.02.", "A slope of under 1 eV in the volume is within the method's error, so even its sign is unsure."]}, "run_times": {"this_property": ["r²SCAN+U relaxation in a fixed cell, 5 runs (18 atoms, 320 k-points, spin-polarised): from 19 s (1 step) to 42 s (4 steps) on 16 vCPUs (AMD EPYC), summing to 2.4 min.", "r²SCAN+U single point with band energies, 3 runs (18 atoms, 320 k-points, bands at 35 k-points, spin-polarised): 14 to 18 s each on 16 vCPUs (AMD EPYC), summing to 49 s.", "Together these used 51 vCPU-minutes."]}}